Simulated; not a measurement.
{"formula": "CuTe2", "space_group": "Pa-3", "property": "surface energy and work function", "of": {"face": "(1 1 0)", "termination": "half a plane of Te, with CuTe at 1.17 Å beneath it as cut"}, "method": {"name": "r²SCAN on a slab", "program": "dft"}, "notes": ["The cut leaves half of one plane on each side, and a face that ends in a whole plane can have very different values.", "The cut breaks 11.2 Cu–Te (2.76 Å) and 1.6 Te–Te (2.78 Å) bonds per nm², for the two new faces together.", "The slab is bare and stoichiometric. A learned potential (PET-OMat) chose its cut and starting positions, from which r²SCAN relaxed it.", "The values leave out spin–orbit coupling.", "The remaining notes are on the crystal's structure and ground state.", "A real form can lie above another if it is made at high pressure or temperature. DFT can also misrank two forms, as r²SCAN puts rutile above anatase, and hcp Co above bcc."], "caution": "Some of these results are doubtful; see the notes after them.", "values": {"surface_energy_J_per_m2": null, "work_function_eV": null}, "structure": {"cell": {"a": 6.638}, "sites": [["Cu", "4a", 0, 0, 0], ["Te", "8c", 0.3792, 0.3792, 0.3792]], "relaxed_in": "r²SCAN", "starting_structure": "a calculated one from the Materials Project", "slab": {"atoms": 72, "thickness_A": 14.1, "surface_cell": {"a": 6.64, "b": 18.77, "gamma": 90.0}}}, "ground_state": {"method": "r²SCAN", "program": "dft", "energy_above_hull_meV_per_atom": 56, "magnetic_order": "none"}, "notes_on_the_results": {"notes": ["More than 3.5 Å below the face, neighbouring atoms move 0.7 Å against each other as the slab relaxes, so it may no longer be a piece of this crystal. So its figures are unreliable, and none is given as a value.", "The remaining notes are on the crystal's structure and ground state.", "Another structure of this formula, one built by analogy with a form of AuTe₂, in space group P2/c, lies 20 meV per atom below the crystal."], "on_the_method": {"known_error": "None applies, since it gives no value."}}, "run_times": {"this_property": ["The learned potential PET-OMat, first guess at the structure, which DFT may not use (12 atoms): 9 s on 4 vCPUs (AMD EPYC).", "The learned potential PET-OMat, screening and relaxations of candidate slabs, 3 runs (at most 112 atoms): from 57 s (1 face) to 4.5 min (8 faces) on 16 vCPUs, summing to 7.5 min.", "r²SCAN relaxation in a fixed cell, 8 runs (cell with vacuum): from 65 s (24 atoms, 36 k-points, 5 steps) to 8.4 min (72 atoms, 12 k-points, 15 steps) on 16 vCPUs (AMD EPYC), summing to 26 min.", "r²SCAN single point, 12 runs: from 21 s (12 atoms, 810 k-points) to 3.1 min (72 atoms, 27 k-points, cell with vacuum) on 16 vCPUs (AMD EPYC), summing to 19 min.", "Together these used 14 vCPU-hours.", "These runs were for 8 cuts of its faces together."]}}